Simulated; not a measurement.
{"formula": "Ga2S3", "space_group": "P6_1", "property": "spin–orbit splittings at the band edges", "method": {"name": "r²SCAN with spin–orbit coupling", "program": "dft", "known_error": "In our tests on 11 semiconductors with no atom heavier than tellurium, r²SCAN's split-off energies were typically 5% under the measured ones (in Carrier and Wei, arXiv:cond-mat/0403409), while its gaps are usually too narrow, and its spin splittings have had only one test against measurement (Sakano et al., arXiv:1205.3005)."}, "notes": ["The bands, and so the gap, were made self-consistent with spin–orbit coupling, with no atom moved.", "The remaining notes are on the crystal's structure and ground state.", "The gap in r²SCAN is typically 20 to 30% too narrow, by our tests."], "values": {"r²SCAN_gap_without_the_coupling_eV": 2.31, "r²SCAN_gap_with_the_coupling_eV": 2.31, "valence_top_at": "Γ", "conduction_bottom_at": "Γ", "valence_spin_splitting_meV": 0, "valence_spin_splitting_coefficient_α_eV_Å": "under 0.05", "conduction_spin_splitting_meV": 0, "conduction_spin_splitting_coefficient_α_eV_Å": "under 0.05"}, "measured": ["Measured on Ga2S3 (Cc): band gap 2.8 eV.", "Measured on Ga2S3 (Cc): band gap 3.2 eV."], "structure": {"cell": {"a": 6.476, "c": 18.141}, "sites": [["Ga", "6a", 0.0055, 0.3313, 0], ["Ga", "6a", 0.018, 0.3641, 0.6636], ["S", "6a", 0.0012, 0.3455, 0.8721], ["S", "6a", 0.0149, 0.3341, 0.5363], ["S", "6a", 0.0129, 0.6743, 0.7112]], "relaxed_in": "r²SCAN", "starting_structure": "a calculated one from the Materials Cloud three-dimensional crystals database, as copied in the data set Massive Atomic Diversity"}, "ground_state": {"method": "r²SCAN", "program": "dft", "energy_above_hull_meV_per_atom": 0, "magnetic_order": "none"}, "notes_on_the_results": {"notes": ["Without the coupling, neither edge is a threefold level that lies clear of the other bands, so no split-off energy is given.", "Spins at the valence edge: the band's two branches lie within 1 meV of each other. Near Γ they have no splitting that is linear in k, or one with a coefficient under 0.05 eV Å.", "Spins at the conduction edge: the band's two branches lie within 1 meV of each other. Near Γ they have no splitting that is linear in k, or one with a coefficient under 0.05 eV Å."]}, "run_times": {"this_property": ["r²SCAN+SOC single point with band energies (30 atoms, 32 k-points, with a search for the band edges): 26 min on 16 vCPUs (AMD EPYC)."]}}